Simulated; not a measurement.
{"formula": "Sc6SnSi2Se3", "space_group": "C2/m", "property": "Bader charges", "method": {"name": "r²SCAN, with Bader's analysis of the density", "program": "our DFT code", "known_error": "In our tests on over 100 crystals, our DFT code's and VASP's mean charges of an element differed by 0.01 e in the median, and by about 0.3 e at most, in perchlorates, where our DFT code's match a calculation with all the electrons."}, "notes": ["A Bader charge is not an oxidation state: in a salt it's usually smaller, and in an alloy it also counts how the atoms share the space.", "Our own script averages the atoms' charges, and gives any maximum of the density on a bond between two like atoms of a non-metal or metalloid to those atoms.", "Electrons between the atoms, as in an electride, count as an atom's unless the density has a maximum there.", "The values leave out spin–orbit coupling."], "structure": {"cell": {"a": 17.241, "b": 3.877, "c": 7.964, "beta": 104.59}, "sites": [["Sc", "4i", 0.171, 0, 0.0981], ["Sc", "4i", 0.1722, 0, 0.5742], ["Sc", "4i", 0.4959, 0, 0.7378], ["Sn", "2a", 0, 0, 0], ["Si", "4i", 0.3335, 0, 0.6665], ["Se", "2c", 0, 0, 0.5], ["Se", "4i", 0.3342, 0, 0.1687]], "relaxed_in": "r²SCAN", "starting_structure": "a calculated one from the Alexandria database"}, "values": {"mean_charges_e": {"Sc": 1.6, "Sn": -1.56, "Si": -1.89, "Se": -1.41}, "mean_basin_volumes_Å3": {"Sc": 11.7, "Sn": 34.7, "Si": 30.9, "Se": 30.3}}, "ground_state": {"method": "r²SCAN", "program": "our DFT code", "energy_above_hull_meV_per_atom": 70, "magnetic_order": "none"}, "run_times": {"this_property": ["Our DFT code, r²SCAN single point with Bader charges (12 atoms, 405 k-points): 11 s on 16 vCPUs (AMD EPYC)."]}}